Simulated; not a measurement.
{"formula": "Na5TlF8", "space_group": "I-4", "property": "refractive index and optical absorption", "method": {"name": "r²SCAN by independent particles, moved to HSE06's gap, without excitons, local fields, phonons or spin–orbit coupling", "program": "dft", "known_error": "In our tests on 54 crystals with direct gaps over 1.2 eV, it missed the refractive index measured below the gap by 3% on average, while Abbe numbers were about a quarter too high, and absorption near the edge was often only half the measured."}, "notes": ["If p, d or f levels of Tl form a band edge, spin–orbit coupling mixes them, which can brighten a weak or forbidden transition, though not one that parity forbids, and can shrink the spread between polarisations.", "The onsets rest on HSE06's gap, which is too narrow in such halides, and leave out excitons, which lower a real edge and so take back part of that error. In our tests on five, that gap lay from 1.5 eV under the measured edge of absorption to 0.3 above it.", "The remaining notes are on the crystal's structure and ground state.", "The gap of a halide in r²SCAN is typically 25 to 35% too narrow, by our tests."], "values": {"refractive_index_at_long_wavelengths": 1.48, "electronic_permittivity": 2.19, "refractive_index_at_589_nm": 1.49, "birefringence_at_long_wavelengths": 0.003, "birefringence_at_589_nm": 0.003, "abbe_number": 48, "onset_of_direct_absorption_at_1_per_μm_eV": 5.36, "onset_above_band_gap_eV": 0.07, "onset_of_direct_absorption_at_10_per_μm_eV": 5.89, "direct_absorption_at_589_nm_per_μm": 0, "efficiency_of_an_ideal_solar_cell_0.5_μm_thick_by_direct_absorption_percent": 0.0}, "structure": {"cell": {"a": 6.932, "c": 6.892}, "sites": [["Na", "2a", 0, 0, 0], ["Na", "8g", 0.1086, 0.2524, 0.636], ["Tl", "2c", 0, 0.5, 0.25], ["F", "8g", 0.058, 0.3217, 0.9592], ["F", "8g", 0.0612, 0.1941, 0.3166]], "relaxed_in": "r²SCAN", "starting_structure": "a calculated one from the Alexandria database"}, "ground_state": {"method": "r²SCAN", "program": "dft", "energy_above_hull_meV_per_atom": 19, "magnetic_order": "none"}, "notes_on_the_results": {"notes": ["Every transition is moved up by 1.41 eV, which makes the least direct gap 5.29 eV, as in HSE06. That is also its band gap.", "The transition across r²SCAN's least direct gap, at Γ, is weak: its Kane energy 2|p|²/m is 0.41 eV, as a mean over polarisations (0.62 across c and 0.00 along c). That is summed over the 2 transitions within about 0.03 eV of the lowest. The first transition at that point whose mean Kane energy is 1 eV or more lies 0.34 eV higher.", "Some polarisation reaches 1 per μm at 5.32 eV, and at 5.55 eV all of them do, a spread of 0.23 eV. By axis, it is first reached at 5.32 eV across c and 5.55 eV along c.", "Up to 12 eV, the mean ε₂, smoothed by 0.1 eV, has peaks of 1.7 at 6.5 eV, 0.83 at 7.3 eV, 2.4 at 8.4 eV and 1.7 at 11.2 eV."]}, "run_times": {"this_property": ["HSE06 single point with band energies (14 atoms, 32 k-points, bands at 2 k-points): 16 s on 16 vCPUs (AMD EPYC).", "r²SCAN single point with independent-particle optics (14 atoms, 96 k-points, 48-point k-mesh for the optics, 96 bands, k·p interpolation between the k-points): 26 s on 4 vCPUs (Intel Xeon).", "r²SCAN single point with independent-particle optics (14 atoms, 96 k-points, 1 k-point for the optics, 24 empty bands): 13 s on 4 vCPUs (Intel Xeon).", "Together these used 6.9 vCPU-minutes."]}}